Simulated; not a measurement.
{"property": "core-level binding energies and their shifts (XPS)", "surface": "bare monoclinic ZrO₂(-111)", "species": "HCOOH (formic acid), after a reaction on the surface. It is split into CHO2 (bonded to the surface's Zr) and H (bonded to the surface's O). Within the adsorbate 1 O–H bond opened.", "structure_from": "r²SCAN+rVV10 in our DFT code relaxed it, after a search with a learned potential. That search was for the whole adsorbate and met this product on the way, so other products may lie lower, and the barrier to it wasn't calculated. In that functional it lies at -2.74 eV from the clean slab and the free adsorbate.", "series": ["Core levels of the products of the adsorption of the carboxylic acids, RCOOH, on bare monoclinic ZrO₂(-111), changing the group R", "Core levels of the products of the adsorption of HCOOH on bare oxides, changing the oxide", "Core levels of the products of the adsorption of HCOOH on monoclinic ZrO₂(-111), changing how the surface is ended"], "slab": "The slab was cut from the bulk crystal, with 3 trilayers, of which the lowest is held. Its back is bare and relaxed. Here its cell has 74 O, 36 Zr, C and 2 H in all, on 1.33 nm², which makes 0.75 of the added species per nm².", "definition": "A binding energy is the energy that takes one electron out of that atom's core shell, with the other electrons relaxed and the nuclei held, as in the main line of an X-ray photoelectron spectrum (XPS). It counts from the clean face's vacuum level, with the substrate's own lines held where they are on the clean face, as spectra are aligned in practice. A measured spectrum counts from the sample's Fermi level, and so lies several eV lower, so it's the distances between the lines here, the substrate's included, that compare with one. A shift is this line less the other, so that a positive one is a higher binding energy. Its initial-state part is the change in the depth of the shell's Kohn–Sham level without a hole, and its final-state part is the rest, which is negative where the hole is better screened. Satellites, multiplets and vibrations are left out.", "method": "Plane-wave PAW DFT in VASP 6.6.1, in r²SCAN, HSE06 and PBEsol, all on that one structure, with a cutoff of 450 eV, real-space projectors, Gaussian smearing of 0.05 eV, the Γ point, and the Coulomb kernel cut off across the vacuum. The PAW files are O, Zr_sv, C and H. Each energy is the difference of two self-consistent total energies, with and without the hole (ΔSCF). The hole is spherical and has no spin, and the rest of the core is frozen. The runs have no spin. The electron leaves the slab. Our own classical correction turns the thin slab, with a hole in every cell, into a thick solid with one hole. It treats the hole as a charge in a layered dielectric (after Komsa and Pasquarello, Phys. Rev. Lett. 110, 095505, 2013), whose permittivity is the slab's own answer to a field in r²SCAN. With a hole the bands' fillings are held, with few or no empty bands, so VASP's warnings of too few bands and of their order are expected. The energy is minimised until a step gains under 3 meV, or for at most 16 steps (twice, if those still gain over 30), in PBEsol from the ground state's orbitals, and then in each other functional from the last one's. That aims at the state which grows out of the ground state, though where the hole pulls an empty level down, electrons can drift into it. Charges are Bader's, from critic2, and count the hole's own. They're only a rough guide to a shift, since a hole makes its atom's basin swell, and the border between two atoms of one element moves easily. So a species' gain of Bader electrons overstates what the hole draws from the slab, most of all where its atom is bonded to the surface. A bond here is a distance within about 0.4 Å of the sum of two covalent radii.", "scale": "The calculation gives only differences, so each functional is made to match one measured line of each element, which no shift depends on: O 1s at 539.9 eV in H2O gas (as given by Ozaki et al., 2016); C 1s at 290.84 eV in CH4 gas (as given by Wang and Chong, 2025); Zr 3d5/2 at 178.8 eV from the Fermi level in zirconium (as given by the X-Ray Data Booklet), with HSE06 made to match r²SCAN on ZrCl4 gas instead. ", "known_errors": "Our lab check was on OH, water and small molecules on oxides, half of them on TiO₂. r²SCAN missed 14 measured shifts between two lines of one element in one sample by 0.30 eV on average, or 11% of their mean size (HSE06 by 0.31 eV and PBEsol by 0.29 eV), and by 1.1 at most, and had the right sign in 14 of the 14 of 0.2 eV or more. It missed 4 distances between lines of unlike elements by 0.34 eV on average, or 0.16% (HSE06 by 0.26 eV and PBEsol by 0.53 eV), and by 0.5 at most. That met our own marks. It had no case like this one, with such a species on this sort of substrate, so these values' errors may be larger. A transition metal's own line in a compound is less sure: r²SCAN missed 6 measured shifts of Ti, Cr, Fe and Co between gases by 0.45 eV on average, or 18% (HSE06 by 0.30 eV). The scale of Zr is set in a metallic crystal, and carries over to other materials less well. On such scales r²SCAN's binding energies of gases were off from measurements by -0.1 to +0.1 eV for Sn, -1.2 to -0.3 eV for Ti, -1.1 to -0.3 eV for Cr, +0.3 to +0.4 eV for Fe and +0.2 to +0.9 eV for Co (at most 0.3%), and no other element was tested. A distance between such a line and another element's has that error too, and shifts between like compounds should be surer. On the molecules by which we chose the PAW files, r²SCAN's shifts differed on average from those of all-electron PySCF, whose whole core relaxes, by 0.03 eV for O (2%; 8 molecules; 0.05 eV in the final-state part alone), 0.05 eV for C (1%; 10 molecules; 0.03 eV in the final-state part alone) and 0.05 eV for Zr (2%; 4 molecules; 0.05 eV in the final-state part alone). In tests on a few insulators and semiconductors, a line moved by 0.03 eV on average and 0.16 at most with the holes twice as far apart, at the same coverage (21 holes, in PBEsol); by 0.03 eV on average and 0.10 at most with a thicker slab (9 holes, in PBEsol); by 0.01 eV on average and 0.08 at most with a finer k-mesh (15 holes, in PBEsol); by 0.03 eV on average and 0.13 at most with a cutoff of 600 eV and exact projectors (9 holes, in r²SCAN). Between our thin slabs of one compound, the distance of the substrate's own lines from each other varies by up to about 0.4 eV (0.7 in SrTiO₃). No shift of a surface species from a free molecule was checked against measurements, and such a one also has the error of the face's vacuum level. The lines are for this coverage, and include the field of the species in the other cells. In three PBEsol tests outside metals, a quarter of the coverage moved a line by 0.14 to 0.37 eV, or 14 to 27% of the species' change to the vacuum level. A line also depends on its structure: bonds 0.02 Å shorter moved one molecule's Hf 4f by 0.22 eV.", "substrate": {"about": "Its own lines are of a hole on one atom near the clean slab's middle, which is only 4 Å under its outermost atoms, moved by their initial-state shifts to the mean of that element's atoms there.", "binding_energy_eV": {"Zr 3d5/2": {"r²SCAN": 186.73, "HSE06": 186.76, "PBEsol": 186.43}, "O 1s": {"r²SCAN": 535.15, "HSE06": 535.18, "PBEsol": 535.34}}, "standard_deviation_of_those_atoms'_levels_in_r²SCAN_eV": {"Zr": 0.09, "O": 0.29}, "electronic_permittivity_in_the_slab's_middle_in_r²SCAN": 4.9, "change_of_the_vacuum_level_from_the_clean_face's_in_r²SCAN_eV": -0.23}, "lines": [{"line": "O 1s", "atom": "O1", "which_is": "O in CHO2, bonded to C, and to Zr of the surface", "atoms_like_it_with_itself": 2, "bond_lengths_ang": {"C": [1.26], "surface Zr": [2.2]}, "height_over_the_clean_face's_outermost_heavy_atom_ang": 0.8, "binding_energy_eV": {"r²SCAN": 537.44, "HSE06": 537.43, "PBEsol": 537.48}, "shifts": [{"from": "the substrate's own line", "eV": {"r²SCAN": 2.29, "HSE06": 2.25, "PBEsol": 2.14}, "initial-state_part_in_r²SCAN_eV": 0.98, "final-state_part_in_r²SCAN_eV": 1.31}, {"from": "free HCOOH's O bonded to C", "eV": {"r²SCAN": -1.44, "HSE06": -1.44, "PBEsol": -1.48}, "initial-state_part_in_r²SCAN_eV": 0.69, "final-state_part_in_r²SCAN_eV": -2.13}], "in_r²SCAN": {"bader_charge_without_and_with_the_hole_e": [-1.26, -0.73], "species'_gain_of_bader_electrons_with_the_hole": 0.21, "correction_for_the_hole's_images_already_included_eV": 2.42}}, {"line": "C 1s", "atom": "C2", "which_is": "C in CHO2, bonded to H and 2 O", "atoms_like_it_with_itself": 1, "bond_lengths_ang": {"H": [1.1], "O": [1.25, 1.26]}, "height_over_the_clean_face's_outermost_heavy_atom_ang": 1.5, "doubt": "Its energy was slow to settle, probably as electrons drifted into a level that the hole pulls down. So every functional's value may include some or all of that transfer, and a measured line may be split, or lie higher. ", "binding_energy_eV": {"r²SCAN": 293.95, "HSE06": 294.27, "PBEsol": 293.73}, "shifts": [{"from": "free HCOOH's C bonded to H and 2 O", "eV": {"r²SCAN": -1.78, "HSE06": -1.64, "PBEsol": -1.86}, "initial-state_part_in_r²SCAN_eV": 0.44, "final-state_part_in_r²SCAN_eV": -2.22}], "in_r²SCAN": {"bader_charge_without_and_with_the_hole_e": [1.67, 0.5], "species'_gain_of_bader_electrons_with_the_hole": 0.33, "correction_for_the_hole's_images_already_included_eV": 2.44}}, {"line": "Zr 3d5/2", "atom": "Zr3", "which_is": "surface Zr bonded to 6 O, and to O of the species", "atoms_like_it_with_itself": 2, "bond_lengths_ang": {"O": [2.06, 2.13, 2.15, 2.18, 2.2, 2.24], "species O": [2.2]}, "height_over_the_clean_face's_outermost_heavy_atom_ang": -1.3, "binding_energy_eV": {"r²SCAN": 186.81, "HSE06": 186.85, "PBEsol": 186.5}, "shifts": [{"from": "the substrate's own line", "eV": {"r²SCAN": 0.08, "HSE06": 0.09, "PBEsol": 0.07}, "initial-state_part_in_r²SCAN_eV": -0.02, "final-state_part_in_r²SCAN_eV": 0.1}], "in_r²SCAN": {"bader_charge_without_and_with_the_hole_e": [2.66, 2.71], "range_of_the_like_atoms'_initial-state_shifts_from_this_one_eV": [0.0, 0.15], "correction_for_the_hole's_images_already_included_eV": 2.14}}, {"line": "O 1s", "atom": "O4", "which_is": "surface O bonded to H and 2 Zr", "atoms_like_it_with_itself": 1, "bond_lengths_ang": {"H": [0.97], "Zr": [2.18, 2.22]}, "height_over_the_clean_face's_outermost_heavy_atom_ang": 0.1, "binding_energy_eV": {"r²SCAN": 536.72, "HSE06": 536.74, "PBEsol": 536.76}, "shifts": [{"from": "the substrate's own line", "eV": {"r²SCAN": 1.58, "HSE06": 1.57, "PBEsol": 1.42}, "initial-state_part_in_r²SCAN_eV": 0.41, "final-state_part_in_r²SCAN_eV": 1.17}], "in_r²SCAN": {"bader_charge_without_and_with_the_hole_e": [-1.31, -0.82], "correction_for_the_hole's_images_already_included_eV": 2.26}}], "agreement_of_the_functionals": {"shifts_whose_sign_they_agree_on": 4, "shifts_whose_sign_they_disagree_on": 0, "other_shifts_within_0.1_eV_of_zero_in_one_or_more": 1, "their_mean_span": "0.12 eV, or 8% of the shifts' mean size"}, "clean_face's_top_atoms'_binding_energies_in_r²SCAN_eV": ["O bonded to 2 Zr, 0.0 Å deep: 534.21", "Zr bonded to 6 O, 1.4 Å deep: 186.75", "O bonded to 3 Zr, 0.4 Å deep: 534.88", "Zr bonded to 7 O, 1.4 Å deep: 186.50", "O bonded to 4 Zr, 2.1 Å deep: 535.05", "O bonded to 3 Zr, 0.9 Å deep: 534.73", "O bonded to 3 Zr, 2.5 Å deep: 534.99"], "structure": {"about": "In Å, with z along the outward normal. The atoms with lines are numbered, and the rest of the species and the slab's nearest atoms follow.", "cell_ang": [[11.97, 0.0, 0.0], [-4.981, 11.115, 0.0], [0.0, 0.0, 22.0]], "atoms": ["O1 0.00 0.00 0.00", "C2 -1.00 0.41 0.65", "Zr3 0.24 -0.46 -2.13", "O4 -0.83 3.73 -0.71", "O -2.10 0.80 0.19", "H -0.88 0.45 1.75", "H -1.19 2.99 -0.21", "O -1.73 -1.02 -1.96", "O 0.66 -2.46 -2.74", "O 1.48 1.10 -2.94", "Zr -2.41 4.77 -1.80", "O 2.24 -0.92 -1.43", "O -0.94 1.41 -2.23", "Zr 0.40 2.94 -2.39", "O -0.13 -0.55 -4.34", "Zr -2.92 0.75 -1.89", "O -1.33 4.05 -3.30", "O -0.99 6.35 -1.66", "O -3.53 2.96 -1.33", "O -4.14 -0.84 -1.25", "O 2.17 2.91 -1.27", "O 1.33 4.90 -2.76", "Zr 0.99 -2.39 -4.84", "Zr 1.17 1.03 -5.11", "Zr 3.37 0.99 -1.70", "Zr 2.73 -2.92 -1.97", "O 2.32 -0.82 -5.01"]}, "run_times": ["the ground state of a slab in VASP, in PBEsol and then r²SCAN and then HSE06, with its answer to a field (113 atoms): 2,645 s on 16 vCPUs (AMD EPYC).", "a core hole of a slab in VASP, in PBEsol and then r²SCAN and then HSE06, 4 runs (113 atoms): 1,251 to 2,613 s each on 16 vCPUs (AMD EPYC, Intel Xeon)."]}